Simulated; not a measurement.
{"formula": "Ca2CuO3", "space_group": "Immm", "property": "relaxed structure and ground state", "method": {"name": "r²SCANh", "program": "dft", "in_general": "The crystal is relaxed with density functional theory in a plane-wave PAW code, using r²SCANh, a hybrid of r²SCAN with a tenth of exact exchange, with spin. DFT starts from a learned potential's guess (PET-MAD or PET-OMat) where that lies near the starting structure, and from the starting structure too where the guess goes far. A few collinear magnetic orders are tried wherever a moment survives, and the relaxation keeps the starting symmetry unless such an order lowers it. All this is at 0 K, for perfectly ordered crystals, without zero-point energy, spin–orbit coupling, a Hubbard U or long-range dispersion forces. Here r²SCAN relaxes each crystal first and searches its magnetic orders. r²SCANh then relaxes it again on a coarser k-mesh, and its energy is corrected to the usual mesh by the change that r²SCAN shows between the two. That leaves an error of about 2 meV per atom in an insulator, and up to 20 in a metal. Where both functionals give a crystal no moments and a gap of over 0.15 eV, and r²SCAN shows that the coarser mesh displaces its structure, that is corrected in the same way."}, "structure": {"cell": {"a": 3.241, "b": 3.761, "c": 12.164}, "sites": [["Ca", "4i", 0, 0, 0.3499], ["Cu", "2a", 0, 0, 0], ["O", "2d", 0.5, 0, 0.5], ["O", "4i", 0, 0, 0.1603]], "relaxed_in": "r²SCANh", "starting_structure": "a measured one from the Crystallography Open Database", "before_relaxation": {"space_group": "Immm", "cell": {"a": 3.259, "b": 3.779, "c": 12.239}, "sites": [["Ca", "4i", 0, 0, 0.35], ["Cu", "2a", 0, 0, 0], ["O", "2d", 0.5, 0, 0.5], ["O", "4i", 0, 0, 0.16]]}}, "values": {"volume_Å3_per_atom": 12.36, "density_g_per_cm3": 4.29, "formation_energy_eV_per_atom": -2.426, "band_gap_eV": 2.66, "least_direct_gap_eV": 2.88, "magnetic_order": "antiferromagnetic", "net_spin_moment_μB_per_formula_unit": 0.0, "largest_atomic_spin_moment_μB": 0.6}, "measured": ["Measured at an unlisted temperature: a = 3.259 Å, b = 3.779 Å and c = 12.239 Å (Teske and Müller-Buschbaum, Zeitschrift für anorganische und allgemeine Chemie, 1971; COD 2002257). The relaxed volume is 1.6% smaller. In the measured cell, the relaxed fractional coordinates put every atom within 0.01 Å of its measured place."], "notes_on_the_results": {"notes": ["Relaxed Ca₂CuO₃: space group Immm, 6 atoms in the primitive cell, 12.36 Å³ per atom, 4.29 g/cm³", "Neighbours: Ca has 7 O (1 at 2.31, 2 at 2.44 and 4 at 2.49 Å). Cu has 4 O (2 at 1.88 and 2 at 1.95 Å) [CuO₄ square]. O1 has 2 Cu at 1.88 Å (180° apart) and 4 Ca at 2.44 Å. O2 has 1 Cu at 1.95 Å and 5 Ca (1 at 2.31 and 4 at 2.49 Å). The shortest Ca–Cu distance is 3.08 Å, Ca–Ca 3.24 Å and Cu–Cu 3.24 Å.", "Formation energy: −2.426 eV per atom, from fcc Ca (space group Fm-3m), fcc Cu (space group Fm-3m) and O₂ molecules.", "Magnetism: antiferromagnetic, with no net moment. Spins are opposed in all of the Cu–Cu pairs at 3.24 Å and in all at 3.76 Å. The spins form alternating (110) layers, 2.5 Å apart. The pairs that O bridges at over 140° are Cu–O–Cu at 3.76 Å (180°), all opposed. The moments within atomic spheres, whose radii are about 0.4 of each atom's shortest bond and so grow with it, are Cu ±0.60, O2 ±0.08 μB. This order is the lowest that a search in r²SCAN found from seven collinear starts. r²SCANh didn't give both parallel and opposed spins in states that can be compared, so no energy between orders is given. In r²SCAN itself, the best order with opposed spins lies 84 meV per Cu below parallel spins. The parallel state has little or no gap there.", "r²SCAN had relaxed the crystal to 12.40 Å³ per atom.", "Band gap (r²SCANh): 2.66 eV, indirect. The least direct gap is 2.88 eV. That is in the zone of the magnetic cell, which is twice as large as the crystal's primitive cell and folds its bands. On this structure r²SCAN's gap is 1.15 eV, and its least direct gap is 1.36 eV."]}, "run_times": {"this_calculation": ["r²SCAN single point, 14 runs: from 4 s (6 atoms, 243 k-points, light settings) to 59 s (12 atoms, 288 k-points, spin-polarised) on 4 vCPUs, summing to 3.2 min.", "r²SCAN single point (12 atoms, 288 k-points, spin-polarised): 7 s on 16 vCPUs (AMD EPYC).", "r²SCAN relaxation, 3 runs: from 12 s (12 atoms, 60 k-points, spin-polarised, 6 steps) to 17 s (6 atoms, 480 k-points, 3 steps) on 4 vCPUs, summing to 45 s.", "r²SCANh single point, 3 runs (12 atoms, 36 k-points, spin-polarised): 16 to 22 s each on 16 vCPUs, summing to 57 s.", "PBEsol+U single point, 4 runs (12 atoms, 20 k-points, spin-polarised): 3 to 5 s each on 4 vCPUs (AMD EPYC), summing to 16 s.", "PBEsol+U search for the lowest filling of the orbitals, 2 runs (12 atoms, 20 k-points, spin-polarised, light settings): 3 to 6 s each on 4 vCPUs (AMD EPYC).", "r²SCANh single point, 3 runs: from 14 s (6 atoms, 72 k-points) to 1.8 min (12 atoms, 36 k-points, spin-polarised) on 16 vCPUs (AMD EPYC), summing to 2.7 min.", "r²SCANh single point, with its SCF unconverged (12 atoms, 36 k-points, spin-polarised): 25 s on 16 vCPUs (AMD EPYC).", "r²SCANh relaxation (12 atoms, 36 k-points, spin-polarised, 5 steps): 29 s on 16 vCPUs (AMD EPYC).", "r²SCANh relaxation, with its SCF unconverged, 2 runs (12 atoms, 36 k-points, spin-polarised): 26 to 55 s each on 16 vCPUs (AMD EPYC).", "r²SCAN single point with band energies, 2 runs (12 atoms, 288 k-points, spin-polarised): 8 s (bands at 54 k-points) and 19 s (bands at 151 k-points) on 16 vCPUs (AMD EPYC).", "r²SCANh single point with band energies (12 atoms, 60 k-points, bands at 4 k-points, spin-polarised): 24 s on 16 vCPUs (AMD EPYC).", "Together these used 2.1 vCPU-hours."]}}